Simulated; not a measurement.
{"material": "amorphous Hf₈₂Sc₁₂Si₆ oxynitride with 30% N", "family": "amorphous high-κ oxides", "design": {"base": "Hf", "second": "Si", "second_percent": 6, "third": "Sc", "third_percent": 12, "fourth": null, "fourth_percent": 0, "nitrogen": 30}, "nominal_atomic_percent": {"Hf": 30.52, "N": 18.83, "O": 43.95, "Sc": 4.47, "Si": 2.23}, "method": "One cell of this glass, which learned potentials quenched from the melt and DFT then relaxed. One cell's values scatter about the glass's. Springs kept the hot anions from pairing. So fast a quench leaves more disorder than a real glass has, and the composition may really crystallise or unmix. VASP then calculated the cells in r²SCAN+rVV10 at one k-point, without spin. A cell counts as relaxed if no force is over 0.15 eV/Å. A learned potential proposes how the ions follow a strain or a field, and directions in which it slides are pinned. That can leave one cell's modulus a fifth too high. The moduli are Voigt's averages, an upper bound. Neighbours are counted within 1.32 times the cation's usual distance to its three nearest anions, and their means are over the cations. The mean bond length averages each kind of bond's median. The formation energy is from the elements' crystals and molecules, whose runs had their own cutoff and k-meshes, with no correction. The electrons' responses are plain r²SCAN's. The spectrum is of independent electrons on a finer mesh, with the empty bands raised by HSE06's shift. Tauc's line is fitted where α is 30,000 to 200,000 per cm, and no gap is given where it ends well below the cells' lowest transitions. The index is at 633 nm, from ε∞ in a finite field, with that spectrum's dispersion.", "check_against_measurements": {"summary": "Against measurements on dense films and bulk glasses of oxides and oxynitrides, this method's mean error, and its root-mean-square error in a change, were: density 1% low and 5% (45 cases); Young's modulus 18% low and 21% (29 cases); index 1% high and 3% (34 cases); dielectric constant κ 3% low and 37% (76 cases); Tauc gap 13% low and 23% (31 cases, and 1 with no value). Over amorphous materials of all sorts, they were 1% high and 2% for 50 bond lengths, and 1% high and 13% for 53 coordination numbers. No formation energy or thermal conductivity was compared.", "properties": {"density": {"bar": "met", "least_change_taken_as_resolved": "12%"}, "Young's modulus": {"bar": "missed, with an error in a change of 21% (23% among films), against a bar of 11% and 64% for predicting no change", "least_change_taken_as_resolved": "26%"}, "refractive index": {"bar": "missed, with an error in a change of 4.1% among films, against a bar of 3.5% and 19% for predicting no change", "least_change_taken_as_resolved": "7%"}, "dielectric constant κ": {"bar": "missed, with an error in a change of 37% (45% among films), against a bar of 15% and 90% for predicting no change", "least_change_taken_as_resolved": "57%"}, "Tauc gap": {"bar": "missed, with an error in a change of 23%, against a bar of 9% and 39% for predicting no change", "least_change_taken_as_resolved": "26%"}, "mean bond length": {"bar": "missed, with an error in a change of 2.7% among films, against a bar of 2% and 22% for predicting no change", "least_change_taken_as_resolved": "4%"}, "mean coordination number": {"bar": "missed, with an error in a change of 13% (15% among films), against a bar of 10% and 69% for predicting no change", "least_change_taken_as_resolved": "17%"}}}, "atoms_in_the_cell": {"Hf": 30, "N": 19, "O": 43, "Sc": 5, "Si": 2}, "density_g_per_cm3": 8.602, "youngs_modulus_gpa": 145.967, "mean_coordination": 5.73, "mean_bond_length_angstrom": 2.103, "formation_energy_ev_per_atom": -3.032, "static_dielectric_constant": 21.609, "refractive_index": 2.26, "tauc_gap_ev": 3.802, "bulk_modulus_gpa": 118.512, "shear_modulus_gpa": 56.37, "electronic_dielectric_constant": 4.871, "hse06_gap_between_levels_at_gamma_ev": 3.843, "failures": [], "structure_from_the_learned_potential": {"cubic_cell_side_angstrom": 10.847, "positions_angstrom": {"Hf": [[0.461, 10.178, 0.249], [7.835, 7.48, 6.292], [3.081, 8.313, 0.03], [9.357, 7.833, 3.421], [0.191, 2.874, 1.817], [4.736, 2.518, 5.378], [5.038, 3.565, 8.555], [5.065, 8.697, 7.649], [10.139, 9.826, 6.087], [1.376, 1.352, 4.751], [7.92, 8.837, 9.398], [8.218, 0.26, 1.486], [5.313, 0.126, 10.224], [2.034, 10.006, 8.033], [0.387, 6.658, 7.67], [10.433, 4.761, 5.22], [10.131, 1.913, 7.059], [6.573, 8.179, 1.874], [1.879, 3.728, 7.083], [8.334, 4.878, 2.111], [7.001, 1.154, 7.561], [1.649, 8.803, 3.167], [6.261, 5.362, 4.296], [2.722, 4.821, 10.715], [6.598, 10.134, 4.538], [8.833, 2.215, 3.996], [7.805, 4.246, 7.251], [9.934, 7.277, 0.285], [6.268, 6.089, 10.241], [7.592, 2.963, 10.251]], "N": [[1.32, 5.6, 6.036], [6.94, 5.702, 6.12], [7.43, 6.654, 3.053], [1.554, 9.035, 9.769], [6.827, 4.526, 9.053], [5.504, 9.59, 2.939], [7.869, 7.299, 0.076], [6.002, 1.807, 9.301], [8.695, 2.622, 8.518], [7.161, 3.687, 3.363], [9.991, 3.944, 3.258], [3.828, 4.476, 7.083], [4.358, 5.59, 9.525], [2.62, 9.551, 1.487], [10.228, 0.791, 5.005], [4.208, 1.201, 0.792], [1.836, 5.518, 8.69], [6.164, 2.974, 6.848], [0.569, 3.027, 5.73]], "O": [[0.018, 8.865, 4.366], [8.394, 9.075, 4.996], [6.968, 1.768, 1.003], [5.904, 0.626, 5.857], [6.503, 10.13, 8.404], [9.891, 6.367, 2.079], [3.65, 9.831, 6.981], [0.828, 8.568, 7.029], [7.608, 0.7, 3.52], [6.692, 4.531, 0.771], [4.422, 4.311, 4.45], [6.66, 7.437, 8.493], [9.803, 8.968, 10.103], [9.728, 1.444, 2.287], [3.754, 7.112, 7.194], [2.365, 6.59, 0.815], [3.243, 0.488, 9.282], [6.154, 8.601, 5.975], [4.8, 6.725, 3.982], [9.439, 6.657, 5.113], [8.866, 3.184, 5.801], [3.253, 2.993, 9.802], [0.625, 2.838, 8.404], [6.902, 9.894, 0.197], [9.767, 5.19, 7.295], [5.042, 7.173, 0.94], [2.337, 7.008, 3.646], [2.38, 10.463, 4.081], [1.401, 1.24, 0.236], [8.77, 0.251, 7.119], [0.935, 4.031, 0.302], [4.549, 9.037, 9.676], [0.652, 0.319, 7.212], [2.946, 2.027, 6.079], [9.247, 3.755, 0.428], [0.059, 8.726, 1.705], [9.561, 0.394, 0.056], [8.341, 9.203, 2.3], [3.905, 4.393, 1.493], [9.071, 8.343, 7.616], [4.755, 1.715, 3.519], [10.349, 6.159, 9.592], [1.599, 2.211, 3.009]], "Sc": [[5.433, 2.901, 2.004], [3.317, 6.05, 5.305], [3.898, 0.062, 2.584], [3.776, 6.233, 2.346], [10.462, 4.116, 9.56]], "Si": [[2.93, 1.512, 10.53], [3.443, 5.794, 8.122]]}}, "structure_relaxed_by_dft": {"cubic_cell_side_angstrom": 10.835, "positions_angstrom": {"Hf": [[0.461, 10.155, 0.268], [7.829, 7.488, 6.306], [3.089, 8.319, 0.039], [9.352, 7.824, 3.414], [0.184, 2.84, 1.785], [4.749, 2.505, 5.343], [5.028, 3.58, 8.52], [5.076, 8.72, 7.662], [10.147, 9.806, 6.082], [1.4, 1.368, 4.756], [7.939, 8.831, 9.417], [8.19, 0.239, 1.507], [5.341, 0.171, 10.262], [2.055, 9.995, 8.019], [0.354, 6.676, 7.666], [10.427, 4.77, 5.212], [10.132, 1.896, 7.075], [6.558, 8.162, 1.859], [1.885, 3.738, 7.082], [8.326, 4.856, 2.108], [7.002, 1.149, 7.535], [1.641, 8.793, 3.182], [6.254, 5.349, 4.289], [2.69, 4.835, 10.679], [6.593, 10.106, 4.518], [8.851, 2.195, 3.991], [7.796, 4.24, 7.228], [9.948, 7.247, 0.305], [6.27, 6.078, 10.217], [7.57, 2.944, 10.243]], "N": [[1.305, 5.616, 6.034], [6.948, 5.7, 6.107], [7.423, 6.641, 3.052], [1.556, 9.025, 9.765], [6.817, 4.505, 9.039], [5.482, 9.598, 2.907], [7.88, 7.276, 0.101], [5.984, 1.815, 9.259], [8.694, 2.61, 8.521], [7.148, 3.664, 3.356], [9.977, 3.909, 3.243], [3.826, 4.543, 7.038], [4.357, 5.601, 9.512], [2.554, 9.572, 1.472], [10.252, 0.781, 5.004], [4.169, 1.25, 0.792], [1.838, 5.547, 8.685], [6.142, 2.977, 6.83], [0.57, 3.032, 5.741]], "O": [[0.022, 8.849, 4.37], [8.396, 9.063, 5.001], [6.889, 1.688, 0.948], [5.915, 0.637, 5.818], [6.52, 10.137, 8.42], [9.891, 6.335, 2.103], [3.679, 9.856, 6.964], [0.85, 8.568, 7.014], [7.601, 0.698, 3.515], [6.695, 4.507, 0.759], [4.405, 4.312, 4.42], [6.672, 7.44, 8.493], [9.819, 8.93, 10.108], [9.734, 1.392, 2.281], [3.745, 7.159, 7.217], [2.35, 6.587, 0.82], [3.245, 0.484, 9.277], [6.153, 8.609, 5.975], [4.793, 6.731, 3.977], [9.436, 6.656, 5.118], [8.846, 3.122, 5.814], [3.223, 3.002, 9.748], [0.619, 2.849, 8.4], [6.899, 9.846, 0.207], [9.747, 5.177, 7.276], [5.028, 7.156, 0.941], [2.328, 6.998, 3.639], [2.382, 10.458, 4.075], [1.371, 1.253, 0.219], [8.773, 0.237, 7.112], [0.925, 4.017, 0.287], [4.559, 9.055, 9.684], [0.68, 0.323, 7.209], [2.967, 2.054, 6.083], [9.232, 3.706, 0.442], [0.031, 8.71, 1.739], [9.513, 0.363, 0.048], [8.305, 9.194, 2.338], [3.906, 4.378, 1.453], [9.11, 8.294, 7.625], [4.74, 1.711, 3.492], [10.32, 6.136, 9.581], [1.598, 2.215, 3.0]], "Sc": [[5.376, 2.889, 1.966], [3.328, 6.058, 5.32], [3.864, 0.075, 2.583], [3.759, 6.195, 2.352], [10.417, 4.09, 9.548]], "Si": [[2.903, 1.527, 10.5], [3.439, 5.824, 8.116]]}}, "run_times": ["melt and quench on the learned potential PET-MAD-S 1.6 (with VASP's single points, to correct its pressure), 6 runs (97 to 105 atoms): 5,692 to 9,178 s each on 4 vCPUs (AMD EPYC, Intel Xeon).", "r²SCAN+rVV10 relaxation in VASP, 6 runs (97 to 105 atoms): 462 to 2,259 s each on 16 vCPUs (AMD EPYC, Intel Xeon).", "r²SCAN response to a field in VASP, 4 runs (97 to 105 atoms): 1,316 to 2,577 s each on 16 vCPUs (AMD EPYC, Intel Xeon).", "r²SCAN+rVV10 force constants in VASP, 4 runs (97 to 105 atoms): 787 to 1,097 s each on 16 vCPUs (AMD EPYC, Intel Xeon).", "r²SCAN+rVV10 elastic constants in VASP, 6 runs (97 to 105 atoms): 1,179 to 1,694 s each on 16 vCPUs (AMD EPYC, Intel Xeon).", "HSE06 levels in VASP, 4 runs (97 to 105 atoms): 248 to 412 s each on 16 vCPUs (AMD EPYC).", "r²SCAN optical spectrum in VASP, 4 runs (97 to 105 atoms): 729 to 861 s each on 16 vCPUs (AMD EPYC, Intel Xeon)."]}